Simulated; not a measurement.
{"formula": "Cs2Rb3TlBr6", "space_group": "C2/m", "property": "relaxed structure and formation energy", "method": {"name": "r²SCAN+rVV10", "program": "our DFT code"}, "notes": ["A learned potential took the relaxation's first steps, and DFT finished it. No distortion of lower symmetry was looked for, except any that an order of spins or orbitals brings, so the crystal may be unstable against one.", "The values with spin–orbit coupling rest on a further run, with no atom moved. All the others leave it out. In our tests on six compounds, our DFT code and VASP differed by 0.01 eV per atom on average in the coupling's effect on the formation energy.", "The hull is built from a list of measured and predicted phases of these elements, in the same method. Most of those were relaxed by a learned potential and then loosely by DFT, which in a few left the potential's cell as it was.", "Without spin–orbit coupling, which lowers free atoms of Tl, Pb, Bi and Po, the cohesive energy is too high.", "A label such as Rb1 counts that element's sites, in the structure's order.", "The formation energy is relative to bcc Cs, bcc Rb, hcp Tl and solid Br₂.", "Our list of phases has no other structure of this formula, so none was compared.", "Without spin–orbit coupling, the gap in r²SCAN+rVV10 of a halide of Tl or Pb is typically about 10% too narrow.", "With spin–orbit coupling a gap in r²SCAN+rVV10 is usually too narrow, so it needn't be nearer the real one than the gap without."], "values": {"formation_energy_eV_per_atom": -1.808, "energy_above_hull_meV_per_atom": 30, "cohesive_energy_eV_per_atom": 3.08, "band_gap_eV": 4.22, "gap_is_direct": false, "least_direct_gap_eV": 4.27, "density_g_per_cm3": 4.01, "volume_Å3_per_atom": 41.64, "magnetic_order": "none", "formation_energy_with_spin_orbit_eV_per_atom": -1.791, "band_gap_with_spin_orbit_eV": 3.93, "least_direct_gap_with_spin_orbit_eV": 3.93, "dimensions_of_bonding": 3, "is_polar": false, "nearest_neighbours_Å": {"Rb–Br": 3.38, "Tl–Br": 3.4, "Cs–Br": 3.52}, "neighbours": {"Cs": "6 Br at 3.52 to 3.58 Å [CsBr₆ octahedron, angles 87 to 93°]", "Rb1": "6 Br (2 at 3.39 and 4 at 3.52 Å) [RbBr₆ octahedron]", "Rb2": "6 Br at 3.38 to 3.51 Å [RbBr₆ octahedron]", "Tl": "6 Br (2 at 3.40 and 4 at 3.42 Å) [TlBr₆ octahedron, angles 87 to 93°]", "Br1": "3 Rb (1 at 3.39 and 2 at 3.40 Å) and 3 Cs (2 at 3.57 and 1 at 3.58 Å)", "Br2": "3 Rb (2 at 3.38 and 1 at 3.51 Å), 1 Tl at 3.40 Å and 2 Cs at 3.53 Å", "Br3": "3 Rb (1 at 3.39 and 2 at 3.52 Å), 2 Tl at 3.42 Å and 1 Cs at 3.52 Å"}, "lowest_mixture_of_other_formulas": [{"formula": "RbBr", "space_group": "Pm-3m", "share_of_atoms": 0.5, "formation_energy_eV_per_atom": -1.985, "structure_is_from": "the Materials Project"}, {"formula": "CsBr", "space_group": "Pm-3m", "share_of_atoms": 0.333, "formation_energy_eV_per_atom": -2.06, "structure_is_from": "the Materials Project"}, {"formula": "TlBr", "space_group": "Pm-3m", "share_of_atoms": 0.167, "formation_energy_eV_per_atom": -0.954, "structure_is_from": "the Materials Project"}], "energy_above_that_mixture_meV_per_atom": 30}, "structure": {"cell": {"a": 21.387, "b": 4.888, "c": 9.837, "beta": 103.69}, "sites": [["Cs", "4i", 0.3352, 0, 0.1695], ["Rb", "2a", 0, 0, 0], ["Rb", "4i", 0.3322, 0, 0.6638], ["Tl", "2c", 0, 0, 0.5], ["Br", "4i", 0.1632, 0, 0.0936], ["Br", "4i", 0.1634, 0, 0.5704], ["Br", "4i", 0.4953, 0, 0.7405]], "relaxed_in": "r²SCAN+rVV10", "before_relaxation": {"source": "a calculated one from the Alexandria database", "space_group": "C2/m", "cell": {"a": 21.865, "b": 5.016, "c": 10.053, "beta": 103.38}, "sites": [["Cs", "4i", 0.3349, 0, 0.1706], ["Rb", "2a", 0, 0, 0], ["Rb", "4i", 0.3335, 0, 0.6648], ["Tl", "2c", 0, 0, 0.5], ["Br", "4i", 0.1632, 0, 0.0913], ["Br", "4i", 0.1635, 0, 0.5711], ["Br", "4i", 0.4964, 0, 0.7407]]}}, "notes_on_the_results": {"notes": ["Through its 6 Br, Tl shares edges with 2 Tl. That count leaves out Cs and Rb.", "The RbBr in the mixture lies 3 meV per atom below its usual form, which is in space group Fm-3m (COD 9009737).", "No moments survive from a start with parallel spins.", "The band gap is indirect, from the zone-boundary point k = (1, 0, −0.5) to the zone-boundary point k = (0, 0, 0.5). The least direct gap lies at the zone-boundary point k = (0, 0, 0.5). Here k is in the reciprocal axes of the conventional cell."], "on_the_method": {"known_error": "On compounds with a large volume per atom in our tests, it missed measured formation enthalpies by 0.06 eV per atom and volumes by 1.7% on average. Its competing phases and elements may have used any of our builds. Put on one zero, their energies agreed within 0.13 meV per atom in nine of ten, but about one magnetic run in fifty ended in another state."}}, "run_times": {"relaxation_and_ground_state": ["The learned potential PET-MAD, first guess at the structure, which DFT may not use (12 atoms): 19 s on 4 vCPUs (AMD EPYC).", "Our DFT code, r²SCAN+rVV10 single point, 2 runs (12 atoms): 5 s (15 k-points) and 10 s (24 k-points, spin-polarised) on 4 vCPUs (AMD EPYC).", "Our DFT code, r²SCAN+rVV10 relaxation, 2 runs (12 atoms): 10 s (96 k-points, 2 steps) and 14 s (24 k-points, 6 steps) on 16 vCPUs (Intel Xeon).", "Our DFT code, r²SCAN+rVV10 single point with band energies, 2 runs (12 atoms, 24 k-points): 12 s (bands at 61 k-points) and 13 s (bands at 33 k-points) on 16 vCPUs (Intel Xeon).", "Our DFT code, r²SCAN+rVV10+SOC single point with band energies, 2 runs (12 atoms, 15 k-points): 8 s (with a search for the band edges over many further k-points) and 22 s (bands at 12 k-points) on 16 vCPUs.", "Together these used 23 vCPU-minutes."]}}